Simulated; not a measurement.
{"formula": "LaAgAl2Si", "space_group": "Imm2", "property": "relaxed structure and formation energy", "method": {"name": "r²SCAN", "program": "dft", "known_error": "On alloys and other crystals with few anions or none in our tests, it missed measured formation enthalpies by 0.05 eV per atom and volumes by 1.5% on average. Its competing phases and elements may have used any of our builds. Put on one zero, their energies agreed within 0.13 meV per atom in nine of ten, but about one magnetic run in fifty ended in another state."}, "notes": ["A learned potential took the relaxation's first steps, and DFT finished it. No distortion of lower symmetry was looked for, except any that an order of spins or orbitals brings, so the crystal may be unstable against one.", "The hull is built from a list of measured and predicted phases of these elements, in the same method. Most of those were relaxed by a learned potential and then loosely by DFT, which in a few left the potential's cell as it was.", "In our tests the cohesive energies of 22 transition metals missed by 0.4 eV per atom on average, and a compound carries its elements' errors in proportion.", "The states at the Fermi level are averaged over about 0.1 eV.", "A label such as Al1 counts that element's sites, in the structure's order.", "The formation energy is relative to double hcp La, fcc Ag, fcc Al and diamond Si."], "values": {"formation_energy_eV_per_atom": -0.462, "energy_above_hull_meV_per_atom": 29, "cohesive_energy_eV_per_atom": 4.19, "band_gap_eV": 0.0, "states_at_fermi_level_per_eV_per_atom": 0.27, "unenhanced_sommerfeld_coefficient_mJ_per_K2_per_mol_of_atoms": 0.65, "density_g_per_cm3": 5.41, "volume_Å3_per_atom": 20.18, "magnetic_order": "none", "dimensions_of_bonding": 3, "is_polar": true, "nearest_neighbours_Å": {"Al–Si": 2.46, "Ag–Al": 2.59, "La–Si": 3.25}, "neighbours": {"La": "4 Si at 3.25 Å, 8 Al (4 at 3.31, 2 at 3.43 and 2 at 3.52 Å) and 4 Ag (2 at 3.43 and 2 at 3.52 Å)", "Ag": "6 Al (2 at 2.59 and 4 at 3.04 Å), 2 Si at 2.65 Å and 4 La (2 at 3.43 and 2 at 3.52 Å) [distorted cuboctahedron]", "Al1": "1 Si at 2.46 Å, 2 Ag at 2.59 Å, 2 Al at 2.64 Å and 4 La at 3.31 Å", "Al2": "2 Si at 2.60 Å, 2 Al at 2.64 Å, 4 Ag at 3.04 Å and 4 La (2 at 3.43 and 2 at 3.52 Å)", "Si": "3 Al (1 at 2.46 and 2 at 2.60 Å), 2 Ag at 2.65 Å and 4 La at 3.25 Å"}, "lowest_mixture_of_other_formulas": [{"formula": "LaAg2Al4Si", "space_group": "P4/nmm", "share_of_atoms": 0.48, "formation_energy_eV_per_atom": -0.341, "structure_is_by_analogy": true}, {"formula": "LaAlSi", "space_group": "I4_1md", "share_of_atoms": 0.3, "formation_energy_eV_per_atom": -0.745, "structure_is_from": "the Materials Project"}, {"formula": "LaAg2Al3", "space_group": "P6/mmm", "share_of_atoms": 0.12, "formation_energy_eV_per_atom": -0.414, "structure_is_from": "Alexandria"}, {"formula": "LaAg2Si2", "space_group": "I4/mmm", "share_of_atoms": 0.1, "formation_energy_eV_per_atom": -0.491, "structure_is_from": "the Materials Project"}], "energy_above_that_mixture_meV_per_atom": 24}, "structure": {"cell": {"a": 4.261, "b": 4.337, "c": 10.921}, "sites": [["La", "2a", 0, 0, 0], ["Ag", "2b", 0, 0.5, 0.2538], ["Al", "2a", 0, 0, 0.619], ["Al", "2b", 0, 0.5, 0.7569], ["Si", "2a", 0, 0, 0.3939]], "relaxed_in": "r²SCAN", "before_relaxation": {"source": "a calculated one from the Alexandria database", "space_group": "Imm2", "cell": {"a": 4.238, "b": 4.323, "c": 11.086}, "sites": [["La", "2a", 0, 0, 0], ["Ag", "2b", 0, 0.5, 0.255], ["Al", "2a", 0, 0, 0.6179], ["Al", "2b", 0, 0.5, 0.7572], ["Si", "2a", 0, 0, 0.396]]}}, "notes_on_the_results": {"notes": ["The crystal lies 29 meV per atom above another structure of this formula, one built by analogy with a form of LaPtAl₂Si, in space group I4mm. That structure has a formation energy of −0.490 eV per atom and 20.2 Å³ per atom, and is listed with 5 atoms in its primitive cell. On its own mesh of k-points, that structure's gap is zero in r²SCAN.", "No lower state came from starting with parallel or opposed spins.", "Its electrons could fill whole bands, but these overlap the next by at least 0.84 eV."]}, "run_times": {"relaxation_and_ground_state": ["The learned potential PET-MAD, first guess at the structure, which DFT may not use (5 atoms): 11 s on 4 vCPUs (Intel Xeon).", "r²SCAN single point, 9 runs: from 9 s (5 atoms, 120 k-points, spin-polarised) to 26 s (10 atoms, 160 k-points, spin-polarised, light settings) on 4 vCPUs (Intel Xeon), summing to 2.3 min.", "r²SCAN single point, 3 runs (10 atoms, spin-polarised, light settings): from 10 s (216 k-points) to 27 s (256 k-points) on 16 vCPUs, summing to 50 s.", "r²SCAN relaxation (5 atoms, 432 k-points, 5 steps): 25 s on 4 vCPUs (Intel Xeon).", "r²SCAN single point with band energies (5 atoms, 480 k-points, bands at 331 k-points): 27 s on 4 vCPUs (Intel Xeon).", "Together these used 27 vCPU-minutes."]}}